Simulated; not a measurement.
{"material": "amorphous SiO₂/largely crystalline HfO₂ with an oxide layer of 75% Ba and 25% V", "family": "dipole layers between amorphous silica and largely crystalline hafnia", "design": {"dopant": "V", "codopant": "Ba", "share": 75}, "added_cations_1e14_per_cm2": {"Ba": 5.44, "V": 1.81}, "method": "Learned potentials made this structure. NEP89 quenched the two films, and PET-MAD relaxed them, and then, with every mass set to 25 u, melted the middle of the stack at 5000 K, held it at 3200 K for 4.5 ps, cooled it to 1400 K in 9 ps and then to 100 K, and relaxed it. r²SCAN at 500 eV (PAW, Γ point, dipole correction) then relaxed it for up to 12 steps, towards 0.12 eV/Å. Atoms tagged 0 stayed where the potentials put them, and those tagged 2 moved as one body. The undoped stacks' and crystalline oxides' values were calculated beforehand in the DFT code, with the same PAW files. A threshold shift is the vacuum step of a blank, which is the same stack with a layer of HfO₂, less this stack's.", "check_against_measurements": "This method missed its check: for six elements, differences between mean shifts were 0.32 V off, where 0.25 was allowed and predicting no change gives 0.44. That supports a large change's direction, and not its size. The other quantities are unchecked. No measured shift was compared for Ba. No measured shift was compared for V.", "limits": "There is no silicon channel, gate metal or fixed charge, and the layer was put at the interface by hand. The potentials have no explicit long-range electrostatics. PET-MAD's energies favour large dipoles more than r²SCAN's do, so it probably exaggerates differences between layers. The slab's free faces can set its gap. The melt's height is fixed by an assumed volume for each oxide, which the added thickness mostly repeats.", "note": "This is one small glass. Its step scatters from glass to glass by 0.6 to 1.2 V, depending on the layer, so only the mean of many is a prediction. A state's shares are as the DFT code divides it among the atoms, and another division would give other shares.", "zero_of_the_shifts": "The blank only adds HfO₂ to HfO₂, which should shift nothing, yet its vacuum step lies 0.26 ± 0.05 V from that of the stack with no layer, for an unknown cause. So the zero of these shifts is unsure by about that much, and those from the blank were mostly more negative than the measured ones.", "threshold_shift_of_all_cells_V": {"mean": -1.229, "standard_error": 0.091, "cells": 128, "mean_from_the_stack_with_no_layer": -0.965}, "r2SCAN": {"vacuum_step_hafnia_less_silica_eV": -0.271, "slab_gap_eV": 3.047, "highest_filled_state_shares": {"O": 0.93, "Si": 0.0, "Hf": 0.04, "V": 0.0, "Ba": 0.03}, "lowest_empty_state_shares": {"O": 0.28, "Si": 0.0, "Hf": 0.03, "V": 0.68, "Ba": 0.01}, "threshold_shift_V": -1.019, "largest_force_left_eV_per_angstrom": 0.096, "dopants": {"Ba": {"effective_coordination_number": 4.99, "oxygen_bond_angstrom": 2.66, "share_of_its_oxygens_on_Si": 0.58, "share_of_its_oxygens_on_Hf": 0.42}, "V": {"effective_coordination_number": 3.85, "oxygen_bond_angstrom": 1.708, "share_of_its_oxygens_on_Si": 0.12, "share_of_its_oxygens_on_Hf": 0.62}}, "Si_O_Si_bridges": 43, "oxygens_on_one_Si": 10, "O_O_bonds": 0}, "structure_from_the_learned_potentials": {"cell_angstrom": [10.5, 10.5, 30.0], "elements": "O O O Si O Si Si Si Si O O O Si O O Si O O Si O Si O O Si O Si O Si O Si O O O O O Si O O Si O Si O O O O O O Si O O O O O O O Si O Si Si Si Si O Si O O O O O Si O O O O Hf O Hf Hf O O O O O O O O O Hf Hf O O O Hf O Hf O O O O Hf O Hf O O O Hf O Hf Hf O O O O Hf Hf Hf O Hf Hf O Hf O O O Hf Hf Hf O O O Hf O Hf O O O O O O O O Hf O O O O V O O Ba O O O Ba Ba O O O V Ba Ba O O Ba", "tags": "1010011110010111110000110000100011111101010100100001000111101011010101002212212212222111212111222221221121112122122111121111221212211121211112221111111111111111111", "positions_angstrom": [[1.862, 4.82, 13.248], [8.64, 5.703, 7.682], [2.035, 9.619, 9.339], [5.654, 4.928, 6.872], [6.681, 10.021, 8.981], [6.072, 1.021, 9.289], [1.25, 3.844, 12.212], [3.1, 6.943, 16.337], [1.913, 5.128, 9.439], [6.353, 4.644, 8.318], [8.553, 8.902, 7.563], [1.793, 2.294, 12.502], [1.719, 0.686, 8.663], [7.985, 0.436, 12.366], [9.452, 6.203, 11.554], [9.212, 10.21, 11.613], [7.692, 6.045, 14.663], [0.176, 0.314, 12.023], [2.967, 1.622, 6.094], [2.766, 3.223, 5.782], [8.082, 9.222, 9.061], [2.188, 3.916, 8.151], [7.98, 7.834, 9.919], [1.578, 0.982, 11.563], [8.873, 7.211, 5.534], [7.969, 4.474, 8.528], [9.904, 9.843, 5.522], [2.728, 4.519, 6.736], [10.129, 3.697, 12.053], [0.227, 0.651, 6.063], [0.451, 7.987, 6.904], [4.494, 1.259, 5.6], [7.638, 4.501, 12.454], [9.088, 10.161, 9.983], [8.497, 4.396, 10.013], [2.8, 8.134, 9.579], [1.506, 1.5, 10.028], [7.058, 7.048, 12.237], [8.563, 2.838, 6.14], [4.629, 0.66, 10.106], [8.208, 5.837, 6.111], [6.806, 2.047, 10.21], [2.876, 1.287, 7.688], [5.47, 9.885, 12.358], [8.455, 3.114, 7.754], [5.592, 3.574, 6.006], [1.848, 6.987, 15.336], [9.53, 8.482, 6.35], [0.432, 0.506, 7.679], [6.58, 5.996, 6.064], [1.726, 0.815, 5.401], [2.646, 6.525, 10.225], [4.114, 5.325, 6.997], [0.811, 6.047, 8.69], [7.326, 1.817, 5.725], [8.408, 7.45, 11.445], [2.864, 0.032, 11.948], [4.299, 10.068, 11.248], [6.936, 5.78, 13.299], [1.43, 6.865, 7.438], [6.591, 0.31, 13.239], [1.761, 5.754, 6.287], [8.951, 4.65, 11.529], [1.762, 4.154, 10.675], [8.563, 4.352, 5.455], [5.407, 5.298, 13.432], [5.712, 1.647, 7.839], [4.002, 8.581, 10.595], [5.797, 2.002, 6.268], [9.214, 8.67, 12.136], [2.737, 7.598, 8.068], [9.898, 2.016, 5.759], [8.121, 3.097, 22.785], [9.594, 10.096, 24.17], [4.214, 8.18, 20.468], [9.596, 3.096, 24.17], [1.757, 8.346, 23.067], [6.765, 8.343, 20.907], [0.39, 4.844, 24.537], [2.87, 6.596, 22.782], [0.534, 4.826, 17.316], [5.591, 6.598, 22.588], [8.449, 1.347, 24.598], [3.198, 4.846, 24.596], [8.119, 6.599, 22.786], [4.224, 1.422, 20.594], [5.282, 3.152, 20.358], [2.59, 8.546, 19.266], [0.39, 8.346, 24.54], [7.833, 0.918, 16.97], [5.59, 10.096, 22.589], [5.306, 10.147, 20.481], [6.714, 4.867, 20.934], [0.123, 6.597, 20.447], [0.344, 3.095, 22.582], [5.638, 1.345, 24.545], [2.872, 3.096, 22.782], [8.45, 8.348, 24.599], [4.344, 3.095, 24.172], [6.72, 1.328, 20.879], [7.007, 1.347, 23.074], [3.197, 1.347, 24.595], [1.48, 4.763, 20.863], [1.432, 8.407, 20.98], [7.009, 4.847, 23.072], [8.339, 4.714, 17.108], [5.451, 6.602, 20.53], [0.043, 10.154, 20.495], [0.341, 10.095, 22.583], [9.201, 6.677, 18.862], [0.342, 6.596, 22.583], [8.45, 4.848, 24.597], [8.026, 8.382, 19.216], [7.005, 8.347, 23.075], [1.759, 4.844, 23.067], [1.451, 1.357, 20.936], [2.565, 4.722, 18.924], [2.803, 1.368, 18.93], [9.464, 4.803, 20.572], [4.341, 10.095, 24.173], [1.652, 6.664, 19.112], [9.753, 9.916, 15.51], [1.436, 2.98, 18.894], [7.98, 4.921, 19.222], [1.758, 1.346, 23.066], [9.595, 6.596, 24.17], [9.465, 8.335, 20.697], [5.639, 4.845, 24.542], [6.6, 10.092, 18.96], [4.342, 6.594, 24.172], [5.593, 3.095, 22.588], [7.932, 1.278, 19.18], [6.631, 6.539, 18.883], [1.374, 10.156, 18.976], [3.197, 8.346, 24.594], [3.949, 10.106, 18.968], [0.389, 1.347, 24.538], [3.959, 3.135, 18.763], [7.865, 8.654, 16.985], [9.384, 1.402, 20.668], [0.169, 3.028, 20.485], [2.869, 10.096, 22.782], [8.118, 10.097, 22.786], [5.637, 8.346, 24.547], [6.765, 3.153, 18.966], [8.178, 10.049, 16.027], [10.022, 2.78, 15.827], [5.875, 1.666, 13.593], [5.27, 3.213, 11.785], [3.335, 5.562, 17.235], [4.174, 5.086, 20.235], [3.012, 8.218, 17.353], [1.272, 1.112, 15.237], [3.309, 6.831, 13.151], [2.964, 1.114, 16.98], [9.318, 2.951, 18.721], [9.134, 10.095, 18.965], [9.793, 3.735, 17.154], [4.923, 9.82, 16.592], [9.841, 6.91, 15.888], [4.49, 7.191, 15.525], [6.999, 9.993, 14.626], [5.794, 4.976, 16.191]]}, "structure_after_r2SCAN": {"cell_angstrom": [10.5, 10.5, 30.0], "elements": "O O O Si O Si Si Si Si O O O Si O O Si O O Si O Si O O Si O Si O Si O Si O O O O O Si O O Si O Si O O O O O O Si O O O O O O O Si O Si Si Si Si O Si O O O O O Si O O O O Hf O Hf Hf O O O O O O O O O Hf Hf O O O Hf O Hf O O O O Hf O Hf O O O Hf O Hf Hf O O O O Hf Hf Hf O Hf Hf O Hf O O O Hf Hf Hf O O O Hf O Hf O O O O O O O O Hf O O O O V O O Ba O O O Ba Ba O O O V Ba Ba O O Ba", "tags": "1010011110010111110000110000100011111101010100100001000111101011010101002212212212222111212111222221221121112122122111121111221212211121211112221111111111111111111", "positions_angstrom": [[1.804, 4.798, 13.25], [8.64, 5.703, 7.682], [2.025, 9.611, 9.319], [5.654, 4.928, 6.872], [6.681, 10.021, 8.981], [6.04, 1.007, 9.289], [1.149, 3.859, 12.208], [2.636, 7.347, 16.233], [1.891, 5.118, 9.438], [6.353, 4.644, 8.318], [8.553, 8.902, 7.563], [1.663, 2.301, 12.489], [1.719, 0.686, 8.663], [7.949, 0.523, 12.367], [9.347, 6.23, 11.576], [9.135, 10.234, 11.62], [7.405, 6.304, 14.618], [0.129, 0.275, 12.022], [2.967, 1.622, 6.094], [2.766, 3.223, 5.782], [8.082, 9.222, 9.061], [2.188, 3.916, 8.151], [7.98, 7.823, 9.872], [1.512, 0.98, 11.562], [8.873, 7.211, 5.534], [7.969, 4.474, 8.528], [9.904, 9.843, 5.522], [2.728, 4.519, 6.736], [10.021, 3.738, 12.098], [0.227, 0.651, 6.063], [0.451, 7.987, 6.904], [4.494, 1.259, 5.6], [7.505, 4.585, 12.494], [9.07, 10.164, 9.986], [8.423, 4.403, 10.04], [2.797, 8.129, 9.572], [1.462, 1.493, 10.022], [6.899, 7.076, 12.102], [8.563, 2.838, 6.14], [4.559, 0.639, 10.007], [8.208, 5.837, 6.111], [6.737, 2.039, 10.228], [2.876, 1.287, 7.688], [5.451, 9.952, 12.264], [8.455, 3.114, 7.754], [5.592, 3.574, 6.006], [1.433, 7.304, 15.173], [9.53, 8.482, 6.35], [0.432, 0.506, 7.679], [6.58, 5.996, 6.064], [1.726, 0.815, 5.401], [2.657, 6.495, 10.206], [4.114, 5.325, 6.997], [0.811, 6.047, 8.69], [7.326, 1.817, 5.725], [8.303, 7.469, 11.426], [2.822, 0.061, 11.906], [4.25, 10.104, 11.202], [6.734, 5.895, 13.255], [1.43, 6.865, 7.438], [6.471, 0.486, 13.113], [1.761, 5.754, 6.287], [8.83, 4.684, 11.576], [1.64, 4.159, 10.662], [8.563, 4.352, 5.455], [5.196, 5.438, 13.349], [5.712, 1.647, 7.839], [3.967, 8.586, 10.606], [5.797, 2.002, 6.268], [9.064, 8.699, 12.149], [2.737, 7.598, 8.068], [9.898, 2.016, 5.759], [7.528, 3.531, 22.689], [9.001, 10.53, 24.074], [3.641, 8.591, 20.333], [9.003, 3.53, 24.074], [1.164, 8.78, 22.971], [6.18, 8.776, 20.817], [-0.203, 5.278, 24.441], [2.277, 7.03, 22.686], [0.062, 5.239, 17.258], [4.998, 7.032, 22.492], [7.856, 1.781, 24.502], [2.605, 5.28, 24.5], [7.526, 7.033, 22.69], [3.662, 1.854, 20.484], [4.72, 3.59, 20.254], [2.027, 8.976, 19.13], [-0.204, 8.781, 24.444], [7.336, 1.33, 16.896], [4.997, 10.53, 22.493], [4.742, 10.566, 20.383], [6.142, 5.293, 20.837], [-0.425, 7.035, 20.355], [-0.249, 3.529, 22.486], [5.045, 1.78, 24.449], [2.279, 3.53, 22.686], [7.857, 8.782, 24.503], [3.751, 3.529, 24.076], [6.144, 1.759, 20.778], [6.414, 1.781, 22.978], [2.604, 1.781, 24.499], [0.915, 5.194, 20.743], [0.872, 8.845, 20.861], [6.416, 5.281, 22.976], [7.865, 5.137, 17.064], [4.874, 7.027, 20.437], [-0.507, 10.58, 20.396], [-0.252, 10.529, 22.487], [8.663, 7.106, 18.79], [-0.251, 7.031, 22.487], [7.858, 5.283, 24.501], [7.468, 8.804, 19.16], [6.412, 8.782, 22.979], [1.166, 5.278, 22.971], [0.884, 1.782, 20.836], [1.99, 5.148, 18.81], [2.265, 1.798, 18.84], [8.903, 5.23, 20.5], [3.748, 10.53, 24.077], [1.09, 7.102, 18.997], [9.37, 10.3, 15.591], [0.867, 3.38, 18.78], [7.438, 5.355, 19.157], [1.165, 1.78, 22.97], [9.002, 7.031, 24.074], [8.895, 8.763, 20.627], [5.046, 5.279, 24.446], [6.043, 10.513, 18.862], [3.749, 7.029, 24.076], [5.0, 3.529, 22.492], [7.381, 1.708, 19.109], [6.087, 6.967, 18.795], [0.816, 10.585, 18.856], [2.604, 8.78, 24.498], [3.392, 10.528, 18.87], [-0.204, 1.781, 24.442], [3.398, 3.574, 18.668], [7.378, 9.028, 16.953], [8.816, 1.828, 20.592], [-0.388, 3.446, 20.397], [2.276, 10.53, 22.686], [7.525, 10.531, 22.69], [5.044, 8.78, 24.451], [6.21, 3.586, 18.86], [7.773, 10.429, 16.043], [9.475, 3.211, 15.766], [5.722, 1.853, 13.293], [5.136, 3.429, 11.586], [2.854, 5.998, 17.166], [3.605, 5.521, 20.132], [2.48, 8.649, 17.205], [0.77, 1.575, 15.206], [3.038, 6.964, 13.126], [2.492, 1.544, 16.888], [8.769, 3.366, 18.655], [8.58, 10.518, 18.889], [9.303, 4.147, 17.112], [4.45, 10.264, 16.534], [9.432, 7.331, 15.924], [4.056, 7.575, 15.454], [6.717, 10.287, 14.585], [5.349, 5.397, 16.162]]}, "run_times": ["melt and quench of 2 cells with the learned potential PET-MAD, 64 runs (163 atoms): 2,195 to 5,053 s each on 4 vCPUs (AMD EPYC, Intel Xeon).", "r²SCAN relaxation, 128 runs (163 atoms): 127 to 901 s each on 16 vCPUs (AMD EPYC, Intel Xeon).", "HSE06 single point, 4 runs (163 atoms): 440 to 866 s each on 16 vCPUs (AMD EPYC, Intel Xeon)."]}